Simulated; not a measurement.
{"formula": "Er2CdS4", "space_group": "Fd-3m", "property": "orbital make-up of the electronic states", "method": {"name": "r²SCAN, with Löwdin's projections of the states", "program": "our DFT code", "known_error": "In our tests on 61 crystals, our DFT code and VASP agreed within 0.05 eV on a centre and 1 point on a share nine times in ten, but another choice of orbitals often changes a share by 10 to 60% of itself, and typically moves a centre by 0.1 eV, or by 0.3 for an early metal's d and 0.7 for a metal's p."}, "notes": ["Our DFT code projects the states on free atoms' orbitals, made orthogonal by Löwdin's method, and our own script averages over energy, so counts and shares are approximate.", "A shell's centre is the mean energy of the middle 80% of its filled states, over all its element's atoms, and its marks are the means around their 10% and 90% points. Its count includes its share of the bonds, so a formally empty shell has one too.", "In our tests against measurement (in arXiv:1505.05245 and arXiv:2007.11150), r²SCAN put the d states of Zn and Cd 1.6 to 3.2 eV too high.", "Energies are from the valence-band top, and states are counted down to −17 eV. A shell may have gaps between its marks, so its centre is a mean and needn't be a level. Weight in a distant band can pull a mark far out, and the centre too.", "The shares of the highest filled and the lowest empty state are means over any states that are degenerate with them. Those within 0.3 eV can differ, since a flatter band nearby can outweigh that state.", "The d shell of Er is wide enough to take in part of the neighbours' states, so its weight in the filled states can be too high.", "The remaining notes are on the crystal's structure and ground state.", "Er is calculated as trivalent, with its 4f electrons held in the core, so their moment and levels are left out. Its PAW file is pslibrary's, regenerated with an added f projector that was set by agreement with VASP.", "The gap in r²SCAN is typically 20 to 30% too narrow, by our tests."], "caution": "Some of these results are doubtful; see the notes after them.", "values": {"filled_shells": {"Er 5d": {"electrons_per_atom": 1.8, "centre_eV": null, "lower_mark_eV": null, "upper_mark_eV": -1.2}, "Cd 4d": {"electrons_per_atom": 10.0, "centre_eV": -7.57, "lower_mark_eV": -7.6, "upper_mark_eV": -7.4}, "S 3p": {"electrons_per_atom": 4.9, "centre_eV": -1.74, "lower_mark_eV": -3.3, "upper_mark_eV": -0.6}}, "shares_within_0.3_eV_of_the_valence_band_top_percent": {"S 3p": 94, "Er 5d": 3, "Cd 4d": 1, "the rest": 2}, "shares_within_0.3_eV_of_the_conduction_band_bottom_percent": {"Er 5d": 50, "S 3p": 5, "the rest": 45}, "shares_of_the_highest_filled_state_percent": {"S 3p": 97, "Cd 4d": 2, "the rest": 1}, "shares_of_the_lowest_empty_state_percent": {"Er 5d": 51, "the rest": 49}}, "structure": {"origin_choice": 2, "cell": {"a": 11.155}, "sites": [["Er", "16c", 0, 0, 0], ["Cd", "8b", 0.375, 0.375, 0.375], ["S", "32e", 0.2425, 0.2425, 0.2425]], "relaxed_in": "r²SCAN", "starting_structure": "a measured one from the Crystallography Open Database"}, "ground_state": {"method": "r²SCAN", "program": "our DFT code", "energy_above_hull_meV_per_atom": 0, "magnetic_order_without_4f_moments": "none"}, "notes_on_the_results": {"notes": ["Part of Er 5d lies far down, among the s bands, which pull its lower mark down to −11.6 eV, and can pull its centre too, which comes out at −3.31 eV, so neither is given as a value.", "The rest of the states lies in shells that aren't named, such as most elements' outer s, or in no orbital, as between the atoms. At the conduction-band bottom it is so large that the named shells are a poor description. Most metals' empty p shells aren't projected on, so their neighbours' counts and shares take in part of that weight.", "The remaining notes are on the crystal's structure and ground state.", "Learned potentials relaxed some other structures of this formula and put them higher, and DFT didn't calculate them, so one may still be lower."]}, "run_times": {"this_property": ["Our DFT code, r²SCAN single point with density of states (14 atoms, 4×4×4 k-mesh, 9×9×9 k-mesh for the density of states): 9 s on 16 vCPUs (AMD EPYC)."]}}